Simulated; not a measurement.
{"formula": "CuPtRhS4", "space_group": "Imma", "property": "lattice thermal conductivity", "of": {"temperature_K": 600}, "method": {"name": "the phonons' Boltzmann equation with three-phonon, four-phonon and isotope scattering, and wave-like tunnelling between branches, on forces from r²SCAN", "program": "The DFT code, phono3py 4.13 and FourPhonon 1.3, with our own scripts for the force constants", "known_error": "In our test of r²SCAN near 300 K on 44 crystals that are bonded in three dimensions, it lay typically 13% above single crystals' measured values and 50% above polycrystals', and one in ten was off by a factor of 2."}, "notes": ["The crystal is taken as perfectly ordered, and any mixing of its elements on one kind of site, as in a solid solution, would usually lower the conductivity, and greatly if their masses differ widely.", "The conductivity is a mean over directions, for the perfect lattice as it is at 0 K, whether or not that survives to this temperature.", "The force constants were fitted to the forces in 100 randomly displaced supercells, with Born charges found by perturbation theory with r²SCAN.", "The strongest bonds set the cubic forces' share, which says little of a loosely held atom.", "The carriers' medians are weighted by the heat that each mode carries, and that of the free path needn't be the product of the other two. These medians follow whichever modes still carry the heat, so more scattering can raise them.", "Branches are counted from the lowest at each wavevector.", "The phonons' mesh has 630 wavevectors, and a listed mode's share of the heat is that of all its equivalent wavevectors together. The modes nearest Γ also stand for the longer waves that the mesh misses, so their shares, and those of the lowest frequencies, depend on the mesh. The four-phonon rates are sampled at random, so the lifetime and share of a mode that is scattered mostly that way can be far off.", "Tunnelling between branches is in the conductivity, and is left out of the shares of the heat and of the medians.", "An element's sites are numbered in the order in which the structure lists them.", "Wavevectors q are in the reciprocal axes of the conventional cell.", "The values leave out spin–orbit coupling.", "The remaining notes are on the crystal's structure and ground state.", "r²SCAN puts Cu's and Ag's filled d levels too high, so such a compound's gap is typically 0.6 to 1.1 eV too narrow, and can close."], "structure": {"cell": {"a": 6.953, "b": 7.032, "c": 9.889}, "sites": [["Cu", "4e", 0, 0.25, 0.6298], ["Pt", "4a", 0, 0, 0], ["Rh", "4c", 0.25, 0.25, 0.25], ["S", "8h", 0, 0.021, 0.2415], ["S", "8i", 0.2326, 0.25, 0.0107]], "relaxed_in": "r²SCAN", "starting_structure": "a calculated one from the Alexandria database"}, "values": {"conductivity_W_per_m_K": 8.1, "conductivity_by_axis_W_per_m_K": {"a": 7.5, "b": 9.4, "c": 7.5}, "isotopically_pure_conductivity_W_per_m_K": 8.1, "conductivity_in_100_nm_grains_W_per_m_K": 4.6, "conductivity_by_axis_within_one_100_nm_grain_W_per_m_K": {"a": 4.3, "b": 5.3, "c": 4.1}, "frequency_below_which_heat_is_carried_in_100_nm_grains_cm-1": {"50%": 69, "90%": 145}, "percent_of_heat_by_the_lowest_three_branches_in_100_nm_grains": 83, "lattice_thermal_diffusivity_mm2_per_s": 3.5, "isochoric_heat_capacity_MJ_per_m3_K": 2.32, "heat_carriers": {"median_free_path_nm": 62, "median_speed_km_per_s": 2.7, "median_lifetime_ps": 21, "percent_of_heat_capacity_that_carries_half_the_heat": 1.0}, "frequency_below_which_heat_is_carried_cm-1": {"50%": 53, "90%": 98}, "percent_of_heat_by_frequency_cm-1": {"0 to 20": 9, "20 to 40": 23, "40 to 60": 24, "60 to 80": 23, "80 to 100": 12, "100 to 120": 1, "120 to 140": 1, "140 to 160": 2, "over 160": 4}, "percent_of_heat_by_branch": {"1": 36, "2": 35, "3": 18, "4": 2, "5": 0, "6": 0, "7 to 42": 8}, "modes_that_carry_the_most_heat": [{"branch": 1, "at": "q = (1/9, 0, 0)", "equivalent_wavevectors": 2, "frequency_cm-1": 14, "speed_km_per_s": 2.7, "lifetime_ps": 380, "percent_of_heat": 2.8}, {"branch": 1, "at": "q = (1/9, 1/7, 1/5)", "equivalent_wavevectors": 8, "frequency_cm-1": 30, "speed_km_per_s": 2.8, "lifetime_ps": 79, "percent_of_heat": 2.5}, {"branch": 1, "at": "q = (0, 1/7, 0)", "equivalent_wavevectors": 2, "frequency_cm-1": 19, "speed_km_per_s": 2.8, "lifetime_ps": 200, "percent_of_heat": 2.2}, {"branch": 2, "at": "q = (0, 1/7, 1/5)", "equivalent_wavevectors": 4, "frequency_cm-1": 26, "speed_km_per_s": 2.8, "lifetime_ps": 98, "percent_of_heat": 1.8}, {"branch": 1, "at": "q = (1/9, 0, 1/5)", "equivalent_wavevectors": 4, "frequency_cm-1": 23, "speed_km_per_s": 2.7, "lifetime_ps": 110, "percent_of_heat": 1.7}, {"branch": 2, "at": "q = (1/9, 1/7, 1/5)", "equivalent_wavevectors": 8, "frequency_cm-1": 31, "speed_km_per_s": 2.8, "lifetime_ps": 51, "percent_of_heat": 1.6}, {"branch": 2, "at": "q = (1/9, 0, 1/5)", "equivalent_wavevectors": 4, "frequency_cm-1": 24, "speed_km_per_s": 2.7, "lifetime_ps": 97, "percent_of_heat": 1.6}, {"branch": 2, "at": "q = (1/9, 1/7, 0)", "equivalent_wavevectors": 4, "frequency_cm-1": 25, "speed_km_per_s": 2.9, "lifetime_ps": 82, "percent_of_heat": 1.5}], "heat_capacity_weighted_anharmonic_linewidth_percent_of_frequency": 1.5, "cubic_forces_at_classical_thermal_displacements_percent_of_harmonic": 20, "four_phonon_percent_of_heat_carrying_phonons_scattering": 17, "tunnelling_percent_of_conductivity": 3}, "ground_state": {"method": "r²SCAN", "program": "dft", "energy_above_hull_meV_per_atom": 0, "magnetic_order": "none"}, "notes_on_the_results": {"notes": ["The conductivity would be 34% higher without four-phonon scattering, and unchanged in the relaxation-time approximation.", "Our own correction for the longest sound waves, which phono3py's mesh samples poorly, gives 12% of the conductivity.", "The grains' walls are taken to scatter every phonon. The conductivity in grains includes 0.22 W/(m K) of tunnelling, which was calculated again with the walls' scattering added to the modes' widths. The values by axis within one grain include tunnelling.", "By the fitted force constants, the lowest optical mode at Γ is 108 cm⁻¹, moving the atoms mostly along a, with 97% of its kinetic energy on Cu; and the lowest mode of the waves that double the cell, at q = (1/2, 0, 1/2), is 64 cm⁻¹, with 54% of its kinetic energy on Pt, 23% on S (12% on S1 and 11% on S2) and 13% on Rh. A mode can be low because its atoms are heavy, so these shares needn't show which atom is held most loosely.", "A separate calculation of its harmonic spectrum, by frozen waves, found no imaginary mode at its own wavevectors."]}, "run_times": {"this_property": ["Drawing of randomly displaced supercells: 1 s on 4 vCPUs (AMD EPYC).", "r²SCAN single point, 104 runs: from 7 s (42 atoms, 9 k-points) to 25 s (70 atoms, 12 k-points) on 16 vCPUs (AMD EPYC), summing to 25 min.", "r²SCAN DFPT permittivity and Born charges with their ground state (14 atoms, 192 k-points, further k-points of its own for the field's response): 62 s on 16 vCPUs (AMD EPYC).", "phono3py and FourPhonon, phonon Boltzmann transport with three-phonon scattering and randomly sampled four-phonon processes, after a fit of force constants to given forces (14 atoms, 630 three-phonon q-points): 3.9 min on 16 vCPUs (Intel Xeon).", "Together these used 8.1 vCPU-hours."]}}